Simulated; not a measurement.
{"formula": "AgMo2SbO8", "space_group": "I-4", "property": "orbital make-up of the electronic states", "method": {"name": "r²SCAN, with Löwdin's projections of the states", "program": "our DFT code", "known_error": "In our tests on 61 crystals, our DFT code and VASP agreed within 0.05 eV on a centre and 1 point on a share nine times in ten, but another choice of orbitals often changes a share by 10 to 60% of itself, and typically moves a centre by 0.1 eV, or by 0.3 for an early metal's d and 0.7 for a metal's p."}, "notes": ["Our DFT code projects the states on free atoms' orbitals, made orthogonal by Löwdin's method, and our own script averages over energy, so counts and shares are approximate.", "A shell's centre is the mean energy of the middle 80% of its filled states, over all its element's atoms, and its marks are the means around their 10% and 90% points. Its count includes its share of the bonds, so a formally empty shell has one too.", "What a shell has below the lowest energy that is counted, as in the 2s bands of N, O and F, is left out, so its count can be short.", "Energies are from the valence-band top, and states are counted down to −12 eV, or −17 for Sb 5s. A shell may have gaps between its marks, so its centre is a mean and needn't be a level. Weight in a distant band can pull a mark far out, and the centre too.", "The shares of the highest filled and the lowest empty state are means over any states that are degenerate with them. Those within 0.3 eV can differ, since a flatter band nearby can outweigh that state.", "The rest of the states lies in shells that aren't named, such as most elements' outer s, or in no orbital, as between the atoms. Most metals' empty p shells aren't projected on, so their neighbours' counts and shares take in part of that weight.", "These states are calculated without spin–orbit coupling, which would split Sb 5p.", "The remaining notes are on the crystal's structure and ground state.", "r²SCAN puts Cu's and Ag's filled d levels too high, so such a compound's gap is typically 0.8 to 1.5 eV too narrow, and can close."], "structure": {"cell": {"a": 5.225, "c": 11.365}, "sites": [["Ag", "2a", 0, 0, 0], ["Mo", "2b", 0, 0, 0.5], ["Mo", "2c", 0, 0.5, 0.25], ["Sb", "2d", 0, 0.5, 0.75], ["O", "8g", 0.1454, 0.2414, 0.5887], ["O", "8g", 0.1626, 0.7421, 0.1685]], "relaxed_in": "r²SCAN", "starting_structure": "a calculated one from the Open Quantum Materials Database"}, "values": {"filled_shells": {"Ag 4d": {"electrons_per_atom": 9.9, "centre_eV": -0.86, "lower_mark_eV": -3.1, "upper_mark_eV": -0.2}, "Mo 4d": {"electrons_per_atom": 3.4, "centre_eV": -4.9, "lower_mark_eV": -6.1, "upper_mark_eV": -2.4}, "Sb 5s": {"electrons_per_atom": 1.8, "centre_eV": -6.49, "lower_mark_eV": -9.0, "upper_mark_eV": -0.5}, "Sb 5p": {"electrons_per_atom": 1.2, "centre_eV": -5.15, "lower_mark_eV": -6.3, "upper_mark_eV": -2.6}, "O 2p": {"electrons_per_atom": 4.8, "centre_eV": -3.44, "lower_mark_eV": -5.8, "upper_mark_eV": -1.3}}, "shares_within_0.3_eV_of_the_valence_band_top_percent": {"Ag 4d": 63, "O 2p": 30, "Sb 5s": 2, "Mo 4d": 2, "the rest": 2}, "shares_within_0.3_eV_of_the_conduction_band_bottom_percent": {"Mo 4d": 52, "O 2p": 21, "Sb 5p": 19, "Ag 4d": 1, "the rest": 8}, "shares_of_the_highest_filled_state_percent": {"O 2p": 68, "Sb 5s": 27, "Mo 4d": 1, "the rest": 3}, "shares_of_the_lowest_empty_state_percent": {"Mo 4d": 52, "Sb 5p": 23, "O 2p": 18, "Ag 4d": 1, "the rest": 7}}, "ground_state": {"method": "r²SCAN", "program": "our DFT code", "energy_above_hull_meV_per_atom": 71, "magnetic_order": "none"}, "run_times": {"this_property": ["Our DFT code, r²SCAN single point with density of states (12 atoms, 6×6×6 k-mesh, 12×12×12 k-mesh for the density of states): 24 s on 16 vCPUs (AMD EPYC)."]}}